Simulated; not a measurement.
{"formula": "Au4PbP10", "space_group": "R3m", "property": "relaxed structure and formation energy", "method": {"name": "r²SCAN", "program": "dft", "known_error": "On compounds other than oxides and halides in our tests, it missed measured formation enthalpies by 0.06 eV per atom and volumes by 1.6% on average. Its competing phases and elements may have used any of our builds. Put on one zero, their energies agreed within 0.13 meV per atom in nine of ten, but about one magnetic run in fifty ended in another state."}, "notes": ["A learned potential took the relaxation's first steps, and DFT finished it. No distortion of lower symmetry was looked for, except any that an order of spins or orbitals brings, so the crystal may be unstable against one.", "The values with spin–orbit coupling rest on a further run, with no atom moved. All the others leave it out.", "The hull is built from a list of measured and predicted phases of these elements, in the same method. Most of those were relaxed by a learned potential and then loosely by DFT, which in a few left the potential's cell as it was.", "In our tests the cohesive energies of 22 transition metals missed by 0.4 eV per atom on average, and a compound carries its elements' errors in proportion.", "Without spin–orbit coupling, which lowers free atoms of Tl, Pb, Bi and Po, the cohesive energy is too high.", "A label such as Au1 counts that element's sites, in the structure's order.", "The formation energy is relative to fcc Au, fcc Pb and black P (measured enthalpies usually start from red P or else from white P, which lies higher).", "Our list of phases has no other structure of this formula, so none was compared.", "Without spin–orbit coupling, the gap in r²SCAN of a compound of Pb, Bi or Po can be far wider than the real one, as it is in PbTe and Bi₂Te₃.", "With spin–orbit coupling a gap in r²SCAN is usually too narrow, so it needn't be nearer the real one than the gap without."], "caution": "Some of these results are doubtful; see the notes after them.", "values": {"formation_energy_eV_per_atom": -0.144, "energy_above_hull_meV_per_atom": 0, "cohesive_energy_eV_per_atom": 3.5, "band_gap_eV": 0.33, "gap_is_direct": false, "least_direct_gap_eV": 1.1, "density_g_per_cm3": 7.01, "volume_Å3_per_atom": 20.59, "magnetic_order": "none", "formation_energy_with_spin_orbit_eV_per_atom": -0.143, "band_gap_with_spin_orbit_eV": 0.21, "least_direct_gap_with_spin_orbit_eV": 1.01, "dimensions_of_bonding": 3, "is_polar": true, "nearest_neighbours_Å": {"P–P": 2.19, "Au–P": 2.37, "Pb–P": 2.92}, "neighbours": {"Au1": "4 P (1 at 2.43 and 3 at 2.44 Å) [AuP₄ tetrahedron]", "Au2": "3 P at 2.37 Å and 1 Pb at 3.12 Å [AuP₃, with angles of 115 and 117°]", "Pb": "3 P at 2.92 Å and 3 Au at 3.12 Å", "P1 and P3": "3 P at 2.19 to 2.20 Å and 1 Au at 2.43 to 2.44 Å", "P2": "2 P at 2.19 and 2.20 Å and 2 Au at 2.37 Å", "P4": "2 P at 2.20 Å, 1 Au at 2.37 Å and 1 Pb at 2.92 Å"}, "shortest_distances_of_other_pairs_Å": {"Au–Au": 3.48}, "lowest_mixture_of_other_formulas": [{"formula": "Au2P3", "space_group": "C2/m", "share_of_atoms": 0.542, "formation_energy_eV_per_atom": -0.166, "structure_is_from": "the Materials Project"}, {"formula": "PbP7", "space_group": "P2_1/c", "share_of_atoms": 0.333, "formation_energy_eV_per_atom": -0.05, "structure_is_from": "the Materials Project"}, {"formula": "Au2PbP2", "space_group": "Cmcm", "share_of_atoms": 0.125, "formation_energy_eV_per_atom": -0.178, "structure_is_from": "the Materials Project"}], "energy_above_that_mixture_meV_per_atom": -15}, "structure": {"cell": {"a": 7.596, "c": 18.542}, "sites": [["Au", "3a", 0, 0, 0], ["Au", "9b", 0.1525, 0.8475, 0.2104], ["Pb", "3a", 0, 0, 0.4347], ["P", "3a", 0, 0, 0.8689], ["P", "9b", 0.156, 0.844, 0.8278], ["P", "9b", 0.1581, 0.8419, 0.7091], ["P", "9b", 0.1749, 0.8251, 0.3374]], "relaxed_in": "r²SCAN", "before_relaxation": {"source": "a guess, made by putting other elements into another crystal's structure, and relaxing or resizing it with learned potentials", "space_group": "R3m", "cell": {"a": 7.609, "c": 18.466}, "sites": [["Au", "3a", 0, 0, 0], ["Au", "9b", 0.1501, 0.8499, 0.2116], ["Pb", "3a", 0, 0, 0.4401], ["P", "3a", 0, 0, 0.8688], ["P", "9b", 0.155, 0.845, 0.8273], ["P", "9b", 0.1575, 0.8425, 0.7092], ["P", "9b", 0.1745, 0.8255, 0.3391]]}}, "notes_on_the_results": {"notes": ["With a gap as narrow as this crystal's, r²SCAN can put the wrong valley lowest, as it does in Ge.", "Through its 4 P, Au1 shares no corner. Through its 3 P, Au2 shares corners with 2 Au (Au–P–Au 94°) and 1 Pb. Through its 3 P, Pb shares corners with 3 Au.", "The relaxed crystal is itself among the listed phases, one built by analogy with a form of Cu₄SnP₁₀.", "No moments survive from a start with parallel spins.", "The band gap is indirect, from Γ to the zone-boundary point k = (0, 0, 1.5). The least direct gap lies at the zone-boundary point k = (0.5, 0, 0.5). Here k is in the reciprocal axes of the conventional cell."]}, "run_times": {"relaxation_and_ground_state": ["The learned potential PET-MAD, first guess at the structure, which DFT may not use (15 atoms): 11 s on 4 vCPUs (AMD EPYC).", "r²SCAN single point, 6 runs (15 atoms): from 12 s (50 k-points, light settings) to 28 s (5×5×5 k-mesh) on 4 vCPUs (Intel Xeon), summing to 2.0 min.", "r²SCAN relaxation (15 atoms, 4×4×4 k-mesh, 6 steps): 11 s on 16 vCPUs (Intel Xeon).", "r²SCAN single point with band energies (15 atoms, 4×4×4 k-mesh, bands at 61 k-points): 14 s on 16 vCPUs (Intel Xeon).", "r²SCAN single point with band energies (15 atoms, 4×4×4 k-mesh, bands at 30 k-points): 30 s on 4 vCPUs (Intel Xeon).", "r²SCAN+SOC single point with band energies, 2 runs (15 atoms, 50 k-points): 16 s (bands at 8 k-points) and 21 s (with a search for the band edges over many further k-points) on 16 vCPUs (Intel Xeon).", "Together these used 27 vCPU-minutes."]}}